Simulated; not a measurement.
{"reaction": "ScCl2(SH) → ScCl2 + SH", "what": "Loss of SH from dichloro(sulfanyl)scandium as a radical, in the gas", "ligands": {"SH": "sulfanyl"}, "about": "Each species is calculated as one uncharged molecule in vacuum, in its lowest form found, whatever its form in a real solid, liquid or vapour. Molecules are chosen to fill series, and some have never been made.", "series": ["Loss of SH from MCl2(SH) as a radical, in the gas", "Loss of X from ScCl2X as a radical, in the gas", "Loss of SH from Sc(SH)Z2 as a radical, in the gas"], "method": {"program": "The DFT code, in Gaussian basis sets, with all electrons and scalar relativity (X2C).", "structures": "Shapes, conformers and spins were searched with the learned potential OrbMol-v2. The lowest few of each spin were then relaxed in PBE0-D3(BJ), which also gave the harmonic vibrations. That used x2c-TZVPPall on C and H, and the energies' basis on other atoms.", "energies": "Single points on those structures, each with a search for lower electronic states, in x2c-TZVPPall (quadruple zeta from K on) with added diffuse functions, and with no counterpoise correction. Open shells are unrestricted, and so is a singlet where that lowers it. Each species has the spin that is lowest in ωB97M-V, which is the main method. ωB97M(2) is a double hybrid. Its second-order term can fail badly for a partly filled d shell, above all in the first row.", "CCSD(T)": "On restricted Hartree–Fock orbitals, in x2c-TZVPPall, plus MP2's change on going to x2c-QZVPPall with added diffuse functions. Hf to Hg instead have cc-pwCVTZ-PP and cc-pwCVQZ-PP, with core potentials. The valence is correlated, with any shells just under it, and the rest is frozen. It isn't extrapolated to a complete basis.", "thermal_terms": "An ideal gas at 1 bar, of rigid rotors with PBE0-D3(BJ)'s unscaled harmonic vibrations. The entropy of modes under about 100 cm⁻¹ is damped by Grimme's formula. Only one conformer counts, so entropies and free energies of floppy molecules are rough. All the methods share these terms, and the spin–orbit shift.", "charges_and_bond_orders": "Intrinsic charges and spin populations come from the DFT code's own form of intrinsic atomic orbitals, and bond orders are Wiberg–Mayer indices in similar orbitals.", "spin_orbit_coupling": "Only degenerate radicals' first-order lowering is counted, from their PBE0 orbitals, or for a free atom from the DFT code's built-in PBE atom."}, "check_against_measurements": "This reaction counts as unchecked, as the check had too few cases like it. On 30 measured transition metals' bond enthalpies (nearly all to F, Cl or methyl, and none of them to Zr or Hf), ωB97M-V is off by a mean of 18 kJ/mol (4.8%), and passes the marks that were set beforehand.", "check_of_the_search": "Of 139 random reactions that were searched again, with 2.5 times the effort and other random starts, 0 of 263 species and 2 of 32 saddles came out over 4 kJ/mol lower. The largest fall in a barrier was 41 kJ/mol (13%). The reaction enthalpies moved by a mean of 0.1 kJ/mol (0.04%). That leaves out 1 whose repeat hadn't ended.", "products_less_reactants": {"enthalpy_at_298_K_kJ_per_mol": {"ωB97M-V": 372.7, "PBE0-D3(BJ)": 376.8, "r²SCAN-D4": 382.8, "ωB97M(2)": 379.6, "CCSD(T)": 383.9}, "agreement": "The 5 values agree on its sign. They span 11 kJ/mol, or 3% of ωB97M-V's.", "its_parts_kJ_per_mol": {"ωB97M-V electronic energy": 380.1, "spin–orbit shift": -2.3, "PBE0-D3(BJ) zero-point energy": -7.8, "heating to 298 K": 2.7}, "PBE0-D3(BJ)_entropy_at_298_K_J_per_mol_K": 139, "ωB97M-V_Gibbs_energy_at_1_bar_kJ_per_mol": {"298 K": 331, "500 K": 302, "700 K": 273}, "D3(BJ)_dispersion's_part_of_PBE0's_value_kJ_per_mol": 7.3}, "the_broken_bond_in_PBE0-D3(BJ)": {"ligand": "SH", "distances_Å": {"Sc–S": 2.366}, "bond_order": 1.03, "relaxed_force_constant_N_per_m": 184, "ligand's_intrinsic_charge_e": -0.38, "ligand's_Bader_charge_e": -0.6, "electronic_energy_to_part_the_unrelaxed_fragments_kJ_per_mol": 385, "their_relaxation_afterwards_kJ_per_mol": {"the rest": -1, "the ligand": 0}}, "ceilings_on_the_rate": {"method": "A rough ceiling, as no path was searched: the equilibrium constant, times the rate at which the two products would rejoin if every collision of hard spheres 5 Å across did so, and at most kT/h. A barrier to rejoining, a change of spin or the need to line up makes the real rate lower, perhaps by powers of ten. It's the forward rate alone, in the high-pressure limit, so a small molecule at a reactor's pressure can be far slower, and a surface far faster. The rates aren't checked against measurements, and an error of 10 kJ/mol changes one 8-fold at 300 °C. The methods share their entropies, whose error can be tenfold too, and isn't in the spread.", "200 °C": {"log10_of_the_rate_per_s": {"ωB97M-V": -23.9, "PBE0-D3(BJ)": -24.4, "r²SCAN-D4": -25.0, "ωB97M(2)": -24.7, "CCSD(T)": -25.2}, "spread_across_methods_in_powers_of_ten": 1.2, "in_ωB97M-V": {"set_by": "the products' parting", "ΔH_kJ_per_mol": 372, "log10_of_the_prefactor_of_exp(−ΔH/RT)_per_s": 17.1}}, "300 °C": {"log10_of_the_rate_per_s": {"ωB97M-V": -16.7, "PBE0-D3(BJ)": -17.1, "r²SCAN-D4": -17.7, "ωB97M(2)": -17.4, "CCSD(T)": -17.8}, "spread_across_methods_in_powers_of_ten": 1.0, "in_ωB97M-V": {"set_by": "the products' parting", "ΔH_kJ_per_mol": 371, "log10_of_the_prefactor_of_exp(−ΔH/RT)_per_s": 17.1}}, "400 °C": {"log10_of_the_rate_per_s": {"ωB97M-V": -11.7, "PBE0-D3(BJ)": -12.0, "r²SCAN-D4": -12.5, "ωB97M(2)": -12.3, "CCSD(T)": -12.6}, "spread_across_methods_in_powers_of_ten": 0.9, "in_ωB97M-V": {"set_by": "the products' parting", "ΔH_kJ_per_mol": 370, "log10_of_the_prefactor_of_exp(−ΔH/RT)_per_s": 17.0}}}, "species": [{"species": "ScCl2(SH)", "name": "dichloro(sulfanyl)scandium", "formula": "HCl2SSc", "spin": "singlet", "starts_relaxed": {"by the learned potential": 24, "by DFT, until clearly higher": 3}, "in_PBE0-D3(BJ)": {"bonds_to_the_centre": [{"ligand": "Cl", "count": 2, "distances_Å": {"Sc–Cl": 2.277}, "bond_order": 0.92, "relaxed_force_constant_N_per_m": 213, "ligand's_intrinsic_charge_e": -0.46}, {"ligand": "SH", "count": 1, "distances_Å": {"Sc–S": 2.366}, "bond_order": 1.03, "relaxed_force_constant_N_per_m": 184, "ligand's_intrinsic_charge_e": -0.38}], "angles_degrees": {"Cl–Sc–Cl": [125], "Cl–Sc–S": [118]}, "centre's_charge_e": {"intrinsic": 1.28, "Bader": 1.96}, "dipole_moment_D": 0.66, "highest_filled_level_eV": -8.07, "orbital_gap_eV": 5.11, "zero_point_energy_kJ_per_mol": 29.2, "entropy_at_298_K_J_per_mol_K": 357, "strongest_harmonic_infrared_bands_[cm⁻¹,km/mol]": [[247, 10], [415, 67], [466, 184], [511, 98], [2673, 4]], "atoms_Å": "Sc 0.000 0.000 0.000; Cl -0.816 1.488 -1.519; Cl 2.079 -0.920 -0.080; S -1.413 -0.628 1.791; H -2.376 0.180 1.305"}}, {"species": "ScCl2", "name": "scandium dichloride", "formula": "Cl2Sc", "spin": "doublet", "⟨S²⟩_in_ωB97M-V": 0.751, "starts_relaxed": {"by the learned potential": 8, "by DFT, until clearly higher": 3}, "in_PBE0-D3(BJ)": {"bonds_to_the_centre": [{"ligand": "Cl", "count": 2, "distances_Å": {"Sc–Cl": 2.284}, "bond_order": 0.89, "relaxed_force_constant_N_per_m": 189, "ligand's_intrinsic_charge_e": -0.49}], "angles_degrees": {"Cl–Sc–Cl": [135]}, "centre's_charge_e": {"intrinsic": 0.98, "Bader": 1.46}, "centre's_intrinsic_spin_population": 1.03, "dipole_moment_D": 3.52, "highest_filled_level_eV": -5.46, "orbital_gap_eV": 2.85, "zero_point_energy_kJ_per_mol": 5.2, "entropy_at_298_K_J_per_mol_K": 300, "strongest_harmonic_infrared_bands_[cm⁻¹,km/mol]": [[350, 75], [462, 177]], "atoms_Å": "Sc 0.000 0.000 0.000; Cl 2.242 -0.283 -0.335; Cl -1.872 -0.150 -1.300"}}, {"species": "SH", "name": "sulfanyl radical", "formula": "HS", "smiles": "[SH]", "spin": "doublet", "⟨S²⟩_in_ωB97M-V": 0.753}], "run_times": ["search over shapes, conformers and spins, with the learned potential OrbMol-v2, 3 runs (2 to 5 atoms): 11 to 20 s each on 4 vCPUs (AMD EPYC).", "PBE0-D3(BJ) relaxations and vibrations, in the DFT code, 3 runs (2 to 5 atoms): 5 to 293 s each on 4 vCPUs (AMD EPYC).", "single points in four functionals, with PBE0's charges and bond orders, in the DFT code, 3 runs (2 to 5 atoms): 8 to 111 s each on 4 vCPUs (AMD EPYC).", "CCSD(T) in a triple-zeta basis, and MP2 in a quadruple-zeta one, in the DFT code (5 atoms): 27 s on 8 vCPUs (AMD EPYC).", "CCSD(T) in a triple-zeta basis, and MP2 in a quadruple-zeta one, in the DFT code, 2 runs (2 to 3 atoms): 4 to 61 s each on 4 vCPUs (AMD EPYC).", "PBE0-D3(BJ) single points of the two unrelaxed fragments, in the DFT code (3 atoms): 11 s on 4 vCPUs (AMD EPYC)."]}